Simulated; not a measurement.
{"formula": "Ca5GaBi6", "space_group": "C2/m", "property": "electric field gradients and quadrupole couplings", "method": {"name": "r²SCAN+rVV10", "program": "dft", "known_error": "In our tests on 74 crystals, 83 quadrupole couplings of various elements lay typically 10% from the measured ones, and within 25% four times in five, though small ones can be far off."}, "notes": ["The gradients are for atoms at rest. Vzz is the tensor's principal value of largest size. A coupling is the size of eQVzz/h, for the isotope's tabulated quadrupole moment Q (Stone, IAEA, INDC(NDS)-0833, 2021, and for Bi arXiv:2503.19488). A site's number counts its element's sites in the structure's order. The gradients are calculated with harder PAW data than usual, which can change the gradients at elements other than Bi by about a tenth.", "Spin–orbit coupling is left out, which can move the gradients at and beside Bi. In our tests it moved some heavy elements' by next to nothing, and Bi's in Bi₂Se₃ by over half.", "The remaining notes are on the crystal's structure and ground state.", "The crystal's structure is within 0.1 Å of space group Immm."], "caution": "Some of these results are doubtful; see the notes after them.", "values": {"sites": {"Ca1": {"Vzz_1e21_V_per_m2": 1.17, "asymmetry": 0.62, "isotope": "43Ca", "quadrupole_coupling_size_MHz": 1.16, "highest_NQR_line_MHz": 0.238}, "Ca2": {"Vzz_1e21_V_per_m2": -0.8, "asymmetry": 0.29, "isotope": "43Ca", "quadrupole_coupling_size_MHz": 0.785, "highest_NQR_line_MHz": 0.167}, "Ca3": {"Vzz_1e21_V_per_m2": -0.87, "asymmetry": 0.01, "isotope": "43Ca", "quadrupole_coupling_size_MHz": 0.854, "highest_NQR_line_MHz": 0.183}, "Ga": {"Vzz_1e21_V_per_m2": 2.28, "asymmetry": 0.86, "isotope": "69Ga", "quadrupole_coupling_size_MHz": 9.43, "highest_NQR_line_MHz": 5.27}, "Bi1": {"Vzz_1e21_V_per_m2": -50.8, "asymmetry": 0.29, "Vzz_axis": "along b", "isotope": "209Bi", "quadrupole_coupling_size_MHz": 518, "highest_NQR_line_MHz": 85.8}, "Bi2": {"Vzz_1e21_V_per_m2": -61.3, "asymmetry": 0.48, "Vzz_axis": "at 49° to its shortest bond (to Ca)", "isotope": "209Bi", "quadrupole_coupling_size_MHz": 625, "highest_NQR_line_MHz": 102}}}, "structure": {"cell": {"a": 16.363, "b": 8.961, "c": 5.044, "beta": 107.76}, "sites": [["Ca", "2a", 0, 0, 0], ["Ca", "4i", 0.1721, 0, 0.6717], ["Ca", "4i", 0.3556, 0, 0.3563], ["Ga", "2b", 0, 0.5, 0], ["Bi", "4h", 0, 0.2399, 0.5], ["Bi", "8j", 0.1685, 0.2472, 0.1674]], "relaxed_in": "r²SCAN+rVV10", "starting_structure": "a calculated one from the Alexandria database"}, "ground_state": {"method": "r²SCAN+rVV10", "program": "dft", "energy_above_hull_meV_per_atom": 105, "magnetic_order": "none"}, "notes_on_the_results": {"notes": ["By Löwdin's projections, Bi1's p orbital along the axis of Vzz holds 1.34 electrons, and the two across it 1.13 each on average; Bi2's p orbital along the axis of Vzz holds 1.41 electrons, and the two across it 1.12 each on average. These counts move charge from anions to cations, so they compare only between sites with like neighbours, and to about 0.03 electron. In our tests such counts followed large changes of a gradient, but not always those of about 10%.", "At Ca1, Ca2, Ca3 and Ga, a coarser mesh of k-points may change the gradient by up to a quarter, or by 0.04 × 10²¹ V/m² where it is small.", "Where the asymmetry is near 1, Vzz's sign and axis say little."]}, "run_times": {"this_property": ["r²SCAN+rVV10 single point with electric field gradients, 2 runs (12 atoms, 800 eV cutoff): 52 s (240 k-points) and 86 s (512 k-points) on 16 vCPUs (AMD EPYC).", "r²SCAN+rVV10 single point (12 atoms, 252 k-points): 24 s on 16 vCPUs (AMD EPYC).", "Together these used 43 vCPU-minutes."]}}